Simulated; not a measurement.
{"film": "amorphous In–Ga–Zn oxide (In:Ga:Zn = 4:1:1)", "defect": "an oxygen vacancy", "method": "Plane-wave PAW DFT in VASP 6.6.1, with the potentials In_d, Ga_d_GW, Zn, O and H, at 450 eV, in a periodic amorphous cell of about 72 metal atoms, made self-consistent at the one k-point (¼, ¼, ¼). Each run begins with a rough one in PBEsol, which in a charged cell gives a BRMIX warning, as it starts from neutral atoms. Every run is a single point at a structure that r²SCAN relaxed in our DFT code, in a cell that a learned potential had quenched. A defect's structure is a minimum from a search about one site. It needn't be the lowest there, nor its charge the stable one. The cell has one defect for about 100 O, and a uniform background cancels any charge. Its O are matched to the perfect film's by the least movement, which also names any vacant site, and a distance from the defect is from the nearest of that site and its H. r²SCAN and LAK are meta-GGAs, and HSE06 is a screened hybrid. A shift is a core electron's binding energy, as XPS sees it, less its element's mean in the perfect cell. An initial-state shift has no hole, and is that of the depth of r²SCAN's 1s level, for the metals too. A shift with the hole comes from the cost in total energy of taking an electron from one atom's O 1s, In 3d, Ga 2p or Zn 2p shell and out of the cell, while the valence electrons relax, without spin, and the atoms and the other core electrons are held. That cost less the 1s level's depth is set against its mean over eight O, or two atoms of that metal, drawn at random from the perfect cell, and the difference is added to the initial-state shift. A defect's cell is aligned with the perfect one on the levels of the half of the atoms that lie furthest from the defect. The atoms described are any hydroxyl's O, the nearest metal to any H on metal and, where electrons are trapped, the nearby metal or pair of metals whose spheres gain most s electrons in r²SCAN. Beside an H, those must also match the metals that hold the electrons in our DFT code. If that leaves no O or no metal, the most changed one is added, which is that within 4 Å whose 1s level the defect moves most, up or down. In, Ga and Zn count as bonded to O within 2.65, 2.35 and 2.5 Å, and to H within 2.45, 2.2 and 2.25, and H to O within 1.3.", "film's_making": "The film is modelled by 7 cubic, periodic and stoichiometric cells of 174 atoms, with no surface and no hydrogen of their own. A learned potential cooled each from a melt, at 10 K/ps from 1,900 to 700 K, at no pressure. 1 more of this film's cells was dropped for beginning to crystallise. r²SCAN relaxed the cells to zero pressure, though a cube keeps a shear stress of about 1 GPa, and aged them: it put a vacancy (neutral, and +2) or a proton at each O, or a hydride beside each metal atom, relaxed, undid that and relaxed again, and kept any form that was over 0.04 eV lower with no O–O or metal–metal bond. A wider search can still find lower ones. A sputtered or ALD film isn't made so, and its structure may differ.", "known_errors": "An initial-state shift can have the wrong sign beside a defect: in our first 450 or so defects, r²SCAN's hole added 0.4 to 1.0 eV at a hydroxyl, and took 0.3 to 1.0 eV from a metal with trapped electrons, 0.2 ± 0.1 from a hydride's metal and 0.1 ± 0.2 from an O beside a vacancy. Beside a charged defect that was alone, with no free carriers, the shifts would be roughly 0.2 eV higher for each positive charge and lower for each negative one, which can be 100% of them, and that isn't added. The few drawn atoms leave the zero of the shifts with a hole unsure by about 0.04 eV, or 8% of a shift of 0.5 eV. In five defects' cells, a cutoff of 600 eV or four k-points moved r²SCAN's shifts by at most 0.01 eV, or 2% of their mean size. Between gases, such shifts were within about 5% of those of PySCF with all electrons, though each metal had only two or three gases. No larger cell was tried, and no second code has repeated a film.", "lab_check": "Against hydroxyls' measured O 1s shifts in eight crystalline hydroxides and oxyhydroxides, r²SCAN's were 14% (0.16 eV) off on average, mostly too small, which passes our bar of 25%. LAK's and HSE06's were 12% off. In amorphous InGaZnO₄, ZnGa₂O₄ and ZnAl₂O₄, seven separations of O 1s from a metal's line, less the same in that metal's own oxide, were 92% (0.23 eV) off in r²SCAN, which misses that bar, though the sources themselves scatter by 0.1 to 0.3 eV. The shifts of metal–metal bonds in GaSe and InSe had the right sign and were 33% too small, but are too few for a test. No shift at a vacancy or a hydride was checked.", "series": "XPS shifts: oxygen vacancies in amorphous In–Ga–Zn oxide (In:Ga:Zn = 4:1:1)", "cell": {"name": "cell 1, site 140", "atoms_with_no_defect": "In48 Ga12 Zn12 O102", "side_Å": 13.16, "film's_density_g/cm³": 6.37}, "charge": "0", "metals_about_the_vacant_site_in_the_perfect_film": "InGa2", "atoms_within_4_Å_of_the_defect_or_described_below,_by_their_numbers_in_this_cell,_xyz_in_Å": "the vacant site: 0.00 0.00 0.00; Ga 50: -0.06 -0.81 -1.16; O 159: -1.66 0.08 -0.40; In 5: 1.82 -0.19 0.61; Ga 51: -0.95 1.72 0.36; O 111: 0.55 -0.39 2.38; O 169: 1.82 1.91 0.94; O 88: -0.12 2.64 -1.01; O 115: -0.40 -2.66 -1.01; O 161: 0.15 -0.29 -2.97; O 158: -0.99 2.20 2.15; O 114: -1.92 -2.46 1.57; In 15: -3.33 -0.92 0.69; O 97: 2.56 -2.47 0.57; In 9: -0.32 -2.14 2.88; O 96: -2.61 2.59 -0.11; O 139: 2.34 -1.97 -2.19; In 28: 0.40 1.29 3.62; In 17: -3.16 1.39 -1.76; O 103: 3.91 -0.09 -0.09", "about_this_form": ["In r²SCAN this form's highest filled level lies 0.3 to 0.7 eV under the conduction edge. "], "atoms": [{"line": "O 1s of atom 159", "is": "the most changed O within 4 Å", "neighbours_(and_how_many_O_each_metal_has)": "Ga at 1.94 Å (4 O), Ga at 1.98 Å (3 O), In at 2.23 Å (6 O), In at 2.41 Å (5 O)", "from_the_defect_Å": 1.71, "in_the_perfect_film": "Ga at 1.85 Å (4 O), In at 2.15 Å (6 O), In at 2.20 Å (5 O), In at 2.54 Å (6 O)", "moved_from_there_Å": 1.42, "initial-state_shift_in_r²SCAN_eV": 1.01, "of_which_the_change_from_the_perfect_film_eV": 0.81, "shift_with_the_hole_eV": {"r²SCAN": 0.82, "LAK": 0.82, "HSE06": 0.83}}, {"line": "In 3d of atom 5", "is": "a metal with a share of the trapped electrons", "neighbours": "O at 2.13, 2.20, 2.21 and 2.40 Å; nearest metal Ga at 2.66 Å", "from_the_defect_Å": 1.93, "in_the_perfect_film": "O at 2.13, 2.13, 2.16, 2.18, 2.24 and 2.41 Å; nearest metal Ga at 3.12 Å", "moved_from_there_Å": 0.32, "s_electrons_gained_in_r²SCAN": 0.12, "initial-state_shift_in_r²SCAN_eV": 0.12, "of_which_the_change_from_the_perfect_film_eV": -0.06, "shift_with_the_hole_eV": {"r²SCAN": -0.42, "LAK": -0.42, "HSE06": -0.5}}, {"line": "Ga 2p of atom 50", "is": "a metal with a share of the trapped electrons", "neighbours": "O at 1.88, 1.89 and 1.98 Å; nearest metal In at 2.66 Å", "from_the_defect_Å": 1.42, "in_the_perfect_film": "O at 1.83, 1.85, 1.85 and 1.86 Å; nearest metal Ga at 3.13 Å", "moved_from_there_Å": 0.65, "s_electrons_gained_in_r²SCAN": 0.1, "initial-state_shift_in_r²SCAN_eV": 0.23, "of_which_the_change_from_the_perfect_film_eV": 0.39, "shift_with_the_hole_eV": {"r²SCAN": -0.32, "LAK": -0.41, "HSE06": -0.36}}], "other_atoms_within_4_Å": {"columns": "the atom (and its neighbours), its distance from the defect in Å, its initial-state shift in r²SCAN, and the change in that from the perfect film, in eV", "rows": ["Ga 51 (4 O, was 5 O) 2.00 0.59 0.47", "O 111 (In3) 2.48 0.08 -0.07", "O 169 (In3, was In3Ga) 2.80 -0.54 -0.29", "O 88 (In2Ga) 2.82 -0.14 0.30", "O 115 (In2GaZn) 2.87 -0.03 0.07", "O 161 (Ga2Zn) 2.98 0.17 -0.10", "O 158 (In2GaZn) 3.23 0.59 0.20", "O 114 (In3Zn) 3.50 0.87 -0.03", "In 15 (6 O) 3.53 0.72 0.13", "O 97 (In4) 3.60 0.00 -0.18", "In 9 (4 O) 3.60 0.33 -0.06", "O 96 (In3Ga) 3.68 0.30 0.09", "O 139 (In2Ga) 3.76 -0.44 -0.10", "In 28 (5 O) 3.87 -0.03 0.00", "In 17 (5 O) 3.87 0.43 0.26", "O 103 (In4) 3.91 0.31 -0.13"]}, "initial-state_shifts_in_r²SCAN_of_the_cell's_101_O": {"mean_change_from_the_perfect_film_of_the_12_within_4_Å_eV": 0.05, "greatest_eV": {"here": 1.01, "at_the_same_sites_in_the_perfect_film": 0.9}, "number_over_+0.8_eV": {"here": 2, "at_the_same_sites_in_the_perfect_film": 1}}, "mean_seconds_for_one_hole_on_16_vCPUs,_with_the_last_two_starting_from_r²SCAN's_orbitals": {"the start in PBEsol": 419, "r²SCAN": 627, "LAK": 739, "HSE06": 3268}, "run_times": ["r²SCAN ground state, with core levels and field gradients, in VASP, 2 runs (173 to 174 atoms): 475 to 617 s each on 16 vCPUs (Intel Xeon).", "single points with a core hole in r²SCAN, then LAK, then HSE06, in VASP, 3 runs (173 atoms): 3,845 to 5,864 s each on 16 vCPUs (AMD EPYC, Intel Xeon).", "LAK ground state, with core levels and field gradients, in VASP (173 atoms): 709 s on 16 vCPUs (Intel Xeon).", "HSE06 ground state, with core levels and field gradients, in VASP (173 atoms): 3,184 s on 16 vCPUs (AMD EPYC)."]}